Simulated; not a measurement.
{"formula": "SrZnIn6", "space_group": "P4/mmm", "property": "optical response and colour of a metal", "method": {"name": "r²SCAN", "program": "dft", "known_error": "In our tests on 21 metals, its reflectance near 633 nm missed the measured one by 4 percentage points in the median, but by 19 to 28 in copper, TiN and AuAl₂, and in an earlier test by 38 in VN."}, "notes": ["The spectrum is that of independent particles, without local fields or spin–orbit coupling. The free electrons' damping isn't calculated, but taken as 0.1 eV. The transitions between bands are smeared by 0.1 eV, and their lifetimes, which would smooth peaks and dips, are left out.", "A reflectance is a flat surface's at normal incidence, and the colour is that of its mirror reflection in daylight. They and ε are means over polarisations. The film is free-standing and has that mean ε, and the sunlight is AM1.5G. The sphere is far smaller than the wavelength, and a value for a range is a mean over photon energy.", "The lowest plasmon is taken as the first energy at which ε₁ rises through zero with an ε₂ under 2, or under 5 if that zero is sharp. The strongest peak of energy loss can lie far higher. Over 8 eV ε₁ often grazes zero, so the plasmon can be many eV wide, and another zero could have counted. Its energy hasn't been tested against measurement."], "structure": {"cell": {"a": 4.976, "c": 8.751}, "sites": [["Sr", "1a", 0, 0, 0], ["Zn", "1b", 0, 0, 0.5], ["In", "2h", 0.5, 0.5, 0.1576], ["In", "4i", 0, 0.5, 0.3315]], "relaxed_in": "r²SCAN", "starting_structure": "a guess, made by putting other elements into a known structure and scaling its cell"}, "values": {"unscreened_plasma_energy_of_free_electrons_eV": 5.12, "least_unscreened_plasma_energy_over_polarisations_eV": 3.32, "polarisation_of_plasmon_and_onset": "across c", "lowest_plasmon_eV": 10.97, "interband_onset_eV": null, "reflectance_percent": {"450 nm": 70, "550 nm": 66, "633 nm": 68, "650 nm": 68}, "permittivity_at_633_nm": {"ε1": -8.7, "ε2": 26}, "interband_ε2": {"0.5 eV": 71, "0.75 eV": 48, "1 eV": 40, "1.25 eV": 28, "1.5 eV": 29, "2 eV": 25, "3 eV": 14, "5 eV": 2.4}, "plasmonic_quality_−ε1/ε2_at_633_nm": 0.34, "colour_CIELAB": {"L*": 85, "a*": 3, "b*": -2, "C*": 4}, "sunlight_absorbed_by_an_opaque_piece_percent": 30, "daylight_through_a_10_nm_film_percent": 17, "width_of_hyperbolic_range_eV": 0.0, "absorption_of_a_small_sphere_in_water_um2_per_um3": {"400 to 700 nm": 11, "700 to 1350 nm": 3.6}, "mean_interband_ε2_from_800_to_2500_nm": 40}, "ground_state": {"method": "r²SCAN", "program": "dft", "energy_above_hull_meV_per_atom": 20, "magnetic_order": "none"}, "notes_on_the_results": {"notes": ["The free electrons' plasma energy is 5.12 eV (5.8 across c and 3.3 along c). The plasmon is given for light polarised across c, where the crystal conducts best. With the transitions between bands, the lowest plasmon lies at 10.97 eV, where that polarisation's ε₁ rises through zero and ε₂, with the free electrons' part, is 0.24.", "For light polarised across c, the ε₂ of the transitions between bands is already over 1 at 0.3 eV, the lowest energy that is looked at, so no onset is given. A clear window, in which it stays under 1 just above the plasmon, is looked for only where the plasmon lies under 5 eV.", "At 633 nm, by axis, ε is −17 + 21i across c and 7.3 + 35i along c. Depending on the polarisation, it reflects 72% across c and 60% along c, a contrast of 13 points by the unrounded values.", "The absorption of a small sphere of it in water has no strong, clear peak between 0.5 and 5 eV, but rises to 114 μm² per μm³ by 5 eV. The sphere's plasmon needs ε₁ near −3.5 and a small ε₂.", "From 0.60 eV to 2.21 eV, ε₁ is negative for one polarisation and positive for another. But to count as hyperbolic it has to be larger in size than ε₂ in both, and no such range is 0.05 eV wide. Within that stretch it comes nearest at 0.84 eV, where ε is −58 + 55i across c and 20 + 36i along c."]}, "run_times": {"this_property": ["r²SCAN single point with independent-particle optics (8 atoms, 294 k-points, 147-point k-mesh for the optics, 116 bands, k·p interpolation between the k-points): 64 s on 4 vCPUs (AMD EPYC)."]}}